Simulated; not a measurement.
{"formula": "CaMgHgPb", "space_group": "F-43m", "property": "band gap", "method": {"name": "HSE06, without phonons or spin–orbit coupling, but for the values that name the coupling", "program": "dft", "known_error": "In our tests HSE06 closed several narrow gaps, of up to 0.3 eV, and an optical one of 0.75 eV. A zero can also be false where the real crystal has a lower symmetry."}, "caution": "The crystal's structure or ground state is in some doubt; see the notes after the results.", "values": {"band_gap_eV": 0.0, "band_gap_with_spin_orbit_eV": 0.0}, "structure": {"cell": {"a": 7.422}, "sites": [["Ca", "4a", 0, 0, 0], ["Mg", "4b", 0.5, 0.5, 0.5], ["Hg", "4c", 0.25, 0.25, 0.25], ["Pb", "4d", 0.75, 0.75, 0.75]], "relaxed_in": "r²SCAN", "starting_structure": "a calculated one from the Alexandria database"}, "ground_state": {"method": "r²SCAN", "program": "dft", "energy_above_hull_meV_per_atom": 13, "band_gap_eV": 0.0, "band_gap_with_spin_orbit_eV": 0.0, "magnetic_order": "none"}, "notes_on_the_results": {"notes": ["The valence and conduction bands overlap, by at least 0.23 eV.", "When HSE06 is made self-consistent with spin–orbit coupling, any gap is still under 0.05 eV.", "The remaining notes are on the crystal's structure and ground state.", "The ground state's bands, in r²SCAN, touch or overlap only slightly, and that functional can close a real gap."]}, "run_times": {"this_property": ["HSE06 single point with band energies (4 atoms, 5×5×5 k-mesh, bands at 8 k-points): 16 s on 16 vCPUs (Intel Xeon).", "HSE06+SOC single point with band energies (4 atoms, 5×5×5 k-mesh, bands at 2 k-points): 84 s on 16 vCPUs (Intel Xeon).", "Together these used 27 vCPU-minutes."]}}